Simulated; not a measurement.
{"formula": "In2Te5", "space_group": "Cc", "property": "pair of antisites", "of": {"defect": "In and Te on each other's sites", "charge": 0}, "method": {"name": "r²SCAN+rVV10 supercell, relaxed in a fixed cell", "program": "dft", "known_error": "It wasn't checked against measurement; in our tests larger cells changed it by up to 0.52 eV, and may change it by more where the two atoms aren't neighbours or leave their sites."}, "notes": ["Two nearby atoms of unlike elements, from among In and Te, were exchanged in a supercell of 70 atoms that repeats every 13.7 Å, and all atoms were relaxed in the fixed cell.", "Only the neutral defect was calculated, though in a crystal with a gap a charged one may cost less.", "An element's sites are numbered in the order in which the structure lists them.", "The values leave out spin–orbit coupling.", "The remaining notes are on the crystal's structure and ground state.", "Without spin–orbit coupling, a narrow gap in r²SCAN+rVV10 of a compound of Sb, Te, Hg or Tl can be too wide as well as too narrow."], "structure": {"cell": {"a": 4.333, "b": 16.617, "c": 13.64, "beta": 91.17}, "sites": [["In", "4a", 0, 0.0026, 0], ["In", "4a", 0.0111, 0.3845, 0.1692], ["Te", "4a", 0.0116, 0.0102, 0.7115], ["Te", "4a", 0.024, 0.3065, 0.5897], ["Te", "4a", 0.4674, 0.3408, 0.4366], ["Te", "4a", 0.4879, 0.2701, 0.7404], ["Te", "4a", 0.4957, 0.1026, 0.458]], "relaxed_in": "r²SCAN+rVV10", "starting_structure": "a calculated one from the Materials Project"}, "values": {"energy_to_exchange_two_nearby_atoms_eV": 1.53}, "ground_state": {"method": "r²SCAN+rVV10", "program": "dft", "energy_above_hull_meV_per_atom": 0, "magnetic_order": "none"}, "notes_on_the_results": {"notes": ["The cheapest pair that stays exchanged is In2–Te2 (4.04 Å), whose exchange takes 1.53 eV.", "The mean distance to the atoms that were nearest to each site goes from 2.83 to 3.17 Å with Te on In2's site (4 Te, which end at 2.86 to 3.75 Å) and from 3.06 to 2.97 Å with In on Te2's site (4 Te, which end at 2.88 to 3.09 Å). Those atoms are each site's nearest before the swap, and needn't be so afterwards. The only distance that shortens by 0.4 Å or more, to under 3.6 Å, is In–Te, from 4.04 to 2.94 Å. In all, 2 Te move by 0.6 to 1.0 Å.", "The crystal's gap in r²SCAN+rVV10 is 1.05 eV, and the swap leaves no level deep in it, and no free electrons or holes.", "A learned potential (PET-OMat) gave DFT its first guesses. It also pushed the atoms around this pair to look for other minima, and the lowest that it reached in that way led DFT to the form that counts. Also relaxed: In1–Te2 (4.07 Å), 0.04 eV higher; In1–Te2 (3.99 Å) from its first guess, 0.11 eV higher; In2–Te2 (4.04 Å) from its first guess, 0.34 eV higher; In2–Te2 (3.95 Å), 0.35 eV higher; In1–Te2 (3.99 Å) from a pushed guess, 0.38 eV higher; In2–Te4 (2.75 Å), 0.60 eV higher; In2–Te3 (4.18 Å), 0.83 eV higher; In1–Te3 (5.23 Å), 1.17 eV higher; In1–Te3 (5.02 Å) from a pushed guess, 1.19 eV higher; In2–Te3 (4.44 Å), 1.24 eV higher; In1–Te3 (5.02 Å) from its first guess, 1.27 eV higher; In1–Te4 (5.24 Å), 1.47 eV higher; and 2 more. In1–Te3 (2.75 Å) and In1–Te4 (5.00 Å) don't count, since on relaxing one of the two atoms goes back to its own site, or to another site of its element, or a like atom takes the site that it left. In1–Te3 (5.23 Å), which is much dearer, fails a check, so its own energy is unsure. Of the 45 atoms over 5.0 Å away, it moves 1 by more than the 0.5 Å that is allowed. The largest such move is In's 1.20 Å, so the supercell may be too small for it, or the crystal unstable. Further pairs were relaxed only with that potential, which can't rule out In1–Te1 (2.89 Å), In2–Te5 (2.89 Å), In2–Te1 (2.85 Å) and 2 more."]}, "run_times": {"this_property": ["The learned potential PET-OMat, relaxations of a supercell with an antisite pair, 2 runs (70 atoms): 85 s (3 defect positions) and 2.4 min (16 defect positions) on 16 vCPUs (AMD EPYC).", "r²SCAN+rVV10 relaxation in a fixed cell, 20 runs (70 atoms, 4 k-points): from 82 s (6 steps) to 6.2 min (29 steps) on 16 vCPUs (AMD EPYC), summing to 49 min.", "r²SCAN+rVV10 single point, 44 runs (70 atoms): from 53 s to 91 s (both of those: 4 k-points, spin-polarised) on 16 vCPUs, summing to 54 min.", "r²SCAN+rVV10 single point, 2 runs (14 atoms): 12 s (20 k-points) and 19 s (45 k-points) on 4 vCPUs (AMD EPYC).", "Together these used 29 vCPU-hours.", "Its runs, timed or not, include those on the perfect crystal."]}}